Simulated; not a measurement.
{"formula": "C12H16AgBF4N4O2", "space_group": "P-4", "property": "relaxed structure and formation energy", "method": {"name": "r²SCAN+rVV10", "program": "dft", "known_error": "On molecular and organic crystals with hydrogen in our tests, none with a Hubbard U, it put 14 formation energies 0.1 eV per atom below their measured enthalpies, and made volumes 5% too small, on average. Its competing phases and elements may have used one too. Put on one zero, their energies agreed within 0.13 meV per atom in nine of ten, but about one magnetic run in fifty ended in another state."}, "notes": ["The hull is built from a list of measured and predicted phases of these elements, in the same method. Most of those were relaxed by a learned potential and then loosely by DFT, which in a few left the potential's cell as it was.", "In our tests the cohesive energies of 22 transition metals missed by 0.4 eV per atom on average, and a compound carries its elements' errors in proportion.", "The formation energy leaves out zero-point energy, which matters with so much hydrogen.", "An organic compound can lie far above the hull and still keep, since its bonds change only over high barriers.", "The groups are judged by their atoms' distances, and leave out bonds to metals.", "A label such as C1 counts that element's sites, in the structure's order.", "Our list of phases has no other structure of this formula, so none was compared.", "r²SCAN+rVV10 puts Cu's and Ag's filled d levels too high, so such a compound's gap is typically 0.6 to 1.1 eV too narrow, and can close."], "values": {"formation_energy_eV_per_atom": -0.476, "energy_above_hull_meV_per_atom": 291, "cohesive_energy_eV_per_atom": 4.67, "band_gap_eV": 5.24, "gap_is_direct": true, "least_direct_gap_eV": 5.24, "density_g_per_cm3": 1.82, "volume_Å3_per_atom": 10.11, "magnetic_order": "none", "covalent_groups_of_non_metals_per_formula_unit": {"BF4": 1, "C6H8N2O": 2}, "dimensions_of_bonding": 2, "is_polar": false, "nearest_neighbours_Å": {"C–H": 1.09, "C–N": 1.15, "B–F": 1.4, "C–O": 1.42, "Ag–N": 2.24}, "neighbours": {"Ag": "4 N at 2.24 Å [AgN₄ tetrahedron, angles 99 to 115°]", "B": "4 F at 1.40 Å", "C1": "2 H at 1.09 and 1.10 Å (109° apart), 1 O at 1.42 Å and 1 C at 1.52 Å (O–C–C 109°)", "C2": "1 N at 1.15 Å and 1 C at 1.45 Å (N–C–C 179°)", "C3": "2 H at 1.09 Å (108° apart) and 2 C at 1.45 and 1.52 Å (C–C–C 113°)", "O": "2 C at 1.42 Å (109° apart)", "N": "1 C at 1.15 Å and 1 Ag at 2.24 Å (C–N–Ag 171°)", "H1, H2, H3 and H4": "1 C at 1.09 to 1.10 Å", "F": "1 B at 1.40 Å"}, "lowest_mixture_of_other_formulas": [{"formula": "NH4F", "space_group": "R3c", "share_of_atoms": 0.493, "formation_energy_eV_per_atom": -0.956, "structure_is_from": "the Materials Project"}, {"formula": "C", "share_of_atoms": 0.295}, {"formula": "NH4B3O5", "space_group": "C2/c", "share_of_atoms": 0.089, "formation_energy_eV_per_atom": -1.793, "structure_is_from": "the Materials Project"}, {"formula": "NH4HCO3", "space_group": "Pccn", "share_of_atoms": 0.053, "formation_energy_eV_per_atom": -0.965, "structure_is_from": "the Materials Project"}, {"formula": "NH4BF4", "space_group": "Pnma", "share_of_atoms": 0.045, "formation_energy_eV_per_atom": -1.911, "structure_is_from": "the Materials Project"}, {"formula": "Ag", "share_of_atoms": 0.025}, {"formula": "N2", "space_group": "P4_2/mnm", "share_of_atoms": 0.001, "formation_energy_eV_per_atom": -0.047, "structure_is_from": "the Materials Project"}], "energy_above_that_mixture_meV_per_atom": 291}, "measured": ["The calculation began from the structure of COD 4505055 (Zhang et al., Crystal Growth & Design, 2005, doi:10.1021/cg0498756).", "Measured: volume 11.48 Å³/atom (293 K, diffraction)."], "structure": {"cell": {"a": 8.59, "c": 5.483}, "sites": [["Ag", "1a", 0, 0, 0], ["B", "1c", 0.5, 0.5, 0], ["C", "4h", 0.0979, 0.4077, 0.2218], ["C", "4h", 0.156, 0.2407, 0.5767], ["C", "4h", 0.2219, 0.3311, 0.3795], ["O", "2g", 0, 0.5, 0.3713], ["N", "4h", 0.1022, 0.1702, 0.7341], ["H", "4h", 0.0283, 0.3199, 0.1266], ["H", "4h", 0.1576, 0.4794, 0.0858], ["H", "4h", 0.2985, 0.4187, 0.4598], ["H", "4h", 0.2938, 0.2546, 0.2664], ["F", "4h", 0.3936, 0.4198, 0.8524]], "relaxed_in": "r²SCAN+rVV10", "before_relaxation": {"source": "a measured one from the Crystallography Open Database", "space_group": "P-4", "cell": {"a": 9.006, "c": 5.663}, "sites": [["Ag", "1a", 0, 0, 0], ["B", "1c", 0.5, 0.5, 0], ["C", "4h", 0.0981, 0.4157, 0.2715], ["C", "4h", 0.1396, 0.2488, 0.6095], ["C", "4h", 0.2075, 0.3425, 0.4306], ["O", "2g", 0, 0.5, 0.4128], ["N", "4h", 0.0897, 0.1774, 0.7514], ["H", "4h", 0.0432, 0.3414, 0.1833], ["H", "4h", 0.149, 0.4797, 0.1602], ["H", "4h", 0.2662, 0.4184, 0.5082], ["H", "4h", 0.2743, 0.2825, 0.336], ["F", "4h", 0.4106, 0.431, 0.872]]}}, "notes_on_the_results": {"notes": ["DFT reaches this structure both by itself and after a learned potential has taken the relaxation's first steps. No distortion of lower symmetry was looked for, except any that an order of spins or orbitals brings, so the crystal may be unstable against one.", "Its volume ends 12% smaller than in the measured structure from which it began. The calculation leaves out thermal and zero-point expansion.", "The strongest bonds, judged by their lengths, form layers and separate BF₄ groups, and the shortest contact between those is H–F at 2.30 Å. Between atoms other than H it is C–F at 2.97 Å.", "The formation energy is relative to fcc Ag, α-rhombohedral B, graphite, O₂ molecules, N₂ molecules, H₂ molecules and F₂ molecules.", "The NH₄F in the mixture lies 5 meV per atom below a measured form, which is in space group P6_3mc (COD 2107259).", "No moments survive from a start with parallel spins.", "The band gap is direct, at X. The conduction bands are as low at a point near k = (0.5, 0.17, 0), to within 0.01 eV. Here k is in the reciprocal axes of the conventional cell."]}, "run_times": {"relaxation_and_ground_state": ["The learned potential PET-MAD, first guess at the structure, which DFT may not use (40 atoms): 24 s on 4 vCPUs (AMD EPYC).", "r²SCAN+rVV10 single point, 2 runs (40 atoms, 24 k-points, spin-polarised): 13 s each on 16 vCPUs (AMD EPYC).", "r²SCAN+rVV10 relaxation, 4 runs (40 atoms): from 9 s (16 k-points, 3 steps) to 32 s (24 k-points, 11 steps) on 16 vCPUs (AMD EPYC), summing to 71 s.", "r²SCAN+rVV10 single point with band energies, 2 runs (40 atoms, 24 k-points): 12 s (bands at 28 k-points) and 12 s (bands at 24 k-points) on 16 vCPUs (AMD EPYC).", "Together these used 34 vCPU-minutes."]}}